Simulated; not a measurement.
{"formula": "CsIn5Br6", "space_group": "C2/m", "property": "relaxed structure and formation energy", "method": {"name": "r²SCAN+rVV10", "program": "dft"}, "notes": ["The hull is built from a list of measured and predicted phases of these elements, in the same method. Most of those were relaxed by a learned potential and then loosely by DFT, which in a few left the potential's cell as it was.", "A label such as In1 counts that element's sites, in the structure's order.", "The formation energy is relative to bcc Cs, fcc In and solid Br₂.", "Our list of phases has no other structure of this formula, so none was compared.", "The gap of a halide in r²SCAN+rVV10 is typically 25 to 35% too narrow, by our tests."], "structure": {"cell": {"a": 8.312, "b": 12.836, "c": 8.366, "beta": 104.63}, "sites": [["Cs", "2a", 0, 0, 0], ["In", "2d", 0, 0.5, 0.5], ["In", "4g", 0, 0.321, 0], ["In", "4h", 0, 0.15, 0.5], ["Br", "4i", 0.3117, 0, 0.7962], ["Br", "8j", 0.2202, 0.3176, 0.7146]], "relaxed_in": "r²SCAN+rVV10", "before_relaxation": {"source": "a calculated one from the Alexandria database", "space_group": "C2/m", "cell": {"a": 8.405, "b": 14.325, "c": 8.327, "beta": 109.1}, "sites": [["Cs", "2a", 0, 0, 0], ["In", "2d", 0, 0.5, 0.5], ["In", "4g", 0, 0.3346, 0], ["In", "4h", 0, 0.1667, 0.5], ["Br", "4i", 0.2787, 0, 0.7599], ["Br", "8j", 0.2336, 0.3242, 0.7348]]}}, "values": {"formation_energy_eV_per_atom": -0.893, "energy_above_hull_meV_per_atom": 75, "cohesive_energy_eV_per_atom": 2.8, "band_gap_eV": 1.69, "gap_is_direct": false, "least_direct_gap_eV": 1.83, "density_g_per_cm3": 4.56, "volume_Å3_per_atom": 35.99, "magnetic_order": "none", "dimensions_of_bonding": 3, "is_polar": false, "nearest_neighbours_Å": {"In–Br": 3.05, "Cs–Br": 3.44}, "neighbours": {"Cs": "6 Br (2 at 3.44 and 4 at 3.71 Å) [CsBr₆ octahedron, angles 78 to 102°]", "In1": "6 Br (4 at 3.22 and 2 at 3.25 Å) [InBr₆ octahedron, angles 84 to 96°]", "In2": "6 Br (2 at 3.05, 2 at 3.36 and 2 at 3.39 Å)", "In3": "6 Br (2 at 3.09, 2 at 3.30 and 2 at 3.65 Å)", "Br1": "5 In (2 at 3.05, 1 at 3.25 and 2 at 3.65 Å) and 1 Cs at 3.44 Å", "Br2": "5 In at 3.09 to 3.39 Å and 1 Cs at 3.71 Å"}, "shortest_distances_of_other_pairs_Å": {"In–In": 3.85}, "lowest_mixture_of_other_formulas": [{"formula": "InBr", "space_group": "Cmcm", "share_of_atoms": 0.5, "formation_energy_eV_per_atom": -0.741, "structure_is_from": "the Materials Project"}, {"formula": "Cs3In2Br9", "space_group": "P6_3/mmc", "share_of_atoms": 0.389, "formation_energy_eV_per_atom": -1.537, "structure_is_from": "Alexandria"}, {"formula": "In", "share_of_atoms": 0.111}], "energy_above_that_mixture_meV_per_atom": 75}, "notes_on_the_results": {"notes": ["DFT reaches this structure both by itself and after a learned potential has taken the relaxation's first steps. No distortion of lower symmetry was looked for, except any that an order of spins or orbitals brings, so the crystal may be unstable against one.", "Through their 6 Br, In1 and In3 each share edges with 10 In, and corners with 4 In (In–Br–In 163 to 166°). Through its 6 Br, In2 shares edges with 9 In, and corners with 6 In (In–Br–In 163 to 166°). That count leaves out Cs.", "No moments survive from a start with parallel spins.", "The band gap is indirect, from Γ to the zone-boundary point k = (0, 1, 0). The least direct gap lies at Γ. Here k is in the reciprocal axes of the conventional cell."], "on_the_method": {"known_error": "On compounds with a large volume per atom in our tests, it missed measured formation enthalpies by 0.06 eV per atom and volumes by 1.7% on average. Its competing phases and elements may have used any of our builds. Put on one zero, their energies agreed within 0.13 meV per atom in nine of ten, but about one magnetic run in fifty ended in another state."}}, "run_times": {"relaxation_and_ground_state": ["The learned potential PET-MAD, first guess at the structure, which DFT may not use (12 atoms): 12 s on 4 vCPUs (AMD EPYC).", "r²SCAN+rVV10 single point, 2 runs (12 atoms, 3×3×3 k-mesh, spin-polarised): 22 to 26 s each on 4 vCPUs (Intel Xeon).", "r²SCAN+rVV10 relaxation, 5 runs (12 atoms): from 4 s (18 k-points, 2 steps) to 11 s (3×3×3 k-mesh, 8 steps) on 16 vCPUs, summing to 36 s.", "r²SCAN+rVV10 single point with band energies (12 atoms, 3×3×3 k-mesh, bands at 45 k-points): 9 s on 16 vCPUs (Intel Xeon).", "r²SCAN+rVV10 single point with band energies (12 atoms, 3×3×3 k-mesh, bands at 10 k-points): 19 s on 4 vCPUs (Intel Xeon).", "Together these used 17 vCPU-minutes."]}}